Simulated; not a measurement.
{"formula": "Sr2GaAlS5", "space_group": "Cmc2_1", "property": "band gap", "method": {"name": "HSE06, without phonons or spin–orbit coupling, but for the values that name the coupling", "program": "dft", "known_error": "In our tests on 150 semiconductors to which it gave 1 to 4 eV, HSE06 missed the measured gap by 0.3 eV on average, and was up to about 1 eV too narrow in ionic ones."}, "notes": ["Coordinates of k are in the reciprocal axes of the conventional cell."], "structure": {"cell": {"a": 3.729, "b": 17.856, "c": 12.011}, "sites": [["Sr", "4a", 0, 0.1155, 0], ["Sr", "4a", 0, 0.1249, 0.3768], ["Ga", "4a", 0, 0.4378, 0.232], ["Al", "4a", 0, 0.2247, 0.6558], ["S", "4a", 0, 0.045, 0.6249], ["S", "4a", 0, 0.2848, 0.0244], ["S", "4a", 0, 0.3125, 0.2875], ["S", "4a", 0, 0.3494, 0.6849], ["S", "4a", 0, 0.4955, 0.3961]], "relaxed_in": "r²SCAN", "starting_structure": "a calculated one from the Alexandria database"}, "values": {"band_gap_eV": 3.1, "gap_type": "indirect, but nearly direct", "valence_top_at": "Γ", "conduction_bottom_at": "zone-boundary point k = (0, 1, 0)", "least_direct_gap_eV": 3.12, "least_direct_gap_at": "Γ", "band_gap_with_spin_orbit_eV": 3.09}, "ground_state": {"method": "r²SCAN", "program": "dft", "energy_above_hull_meV_per_atom": 82, "band_gap_eV": 2.5, "magnetic_order": "none"}, "notes_on_the_results": {"notes": ["The gap with spin–orbit coupling is HSE06's, less the 0.01 eV that the coupling takes from the gap in r²SCAN on this structure."]}, "run_times": {"this_property": ["HSE06 single point with band energies (18 atoms, 24 k-points, bands at 2 k-points): 41 s on 16 vCPUs (AMD EPYC).", "r²SCAN+SOC single point with band energies (18 atoms, 24 k-points, with a search for the band edges over many further k-points): 78 s on 16 vCPUs (AMD EPYC).", "Together these used 32 vCPU-minutes.", "Of these, the runs added for a study of the band edges with spin–orbit coupling (methods run: r²SCAN+SOC) used 21 vCPU-minutes.", "A calculation may also rest on runs that weren't added for it."]}}